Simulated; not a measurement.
{"property": "adsorption energy", "adsorbate": "pyridine", "adsorbate_name": "pyridine", "adsorbate_formula": "C5H5N", "surface": "a free sheet of graphene", "series": ["Adsorption of pyridine on layered materials, changing the material"], "definition": "The energy of the slab with one adsorbate, less those of the relaxed clean slab and the free adsorbate, so that a negative one means binding. It has no zero-point, thermal or spin–orbit term.", "method": "Plane-wave PAW DFT, with a dipole correction and Gaussian smearing of 0.2 eV, extrapolated to none. r²SCAN+rVV10 relaxed the slabs at a cutoff of 570 eV with a shifted 3×3 mesh. rev-vdW-DF2 and RPBE-D3 are self-consistent single points on those structures, at 510 eV. D3 is the dftd3 library's, with zero damping for RPBE. The free adsorbate is in a box, at Γ with 0.01 eV of smearing, relaxed from a conformer that the learned potential OrbMol chose. The DFT code's cutoffs are the middle of a smooth edge, and its single points have its search for lower electronic states. The slab's runs have no spin.", "slab": "The sheet has the bulk crystal's lattice, and one atom is held so that it can't drift. Its cell has 50 C, and one adsorbate on one side, which is 0.77 per nm².", "search": "The learned potential PET-MAD with D3 and another learned potential proposed poses from 240 starts and 58 further moves. DFT took a few steps in 8 trials, and went on to relax 4. The search was for the whole molecule, and didn't look for its reactions, whose products may lie much lower. Starts were put in contact, so a barrier may lie between the gas and a structure here.", "known_errors": "Against 9 measured energies of hydrocarbons, N₂ and CO on graphite or graphene, r²SCAN+rVV10 passed our check. It missed them by 0.01 eV on average (3% of their mean), and changes between like cases by 0.02 eV (7%). The other methods' errors in the energies were 6% in rev-vdW-DF2 and 6% in RPBE-D3. In 76 adsorptions of molecules on silicon and, less often, its oxide and nitride, mostly weak ones, the mean differences from our values corrected to CCSD(T) were 8% (0.05 eV) for r²SCAN+rVV10, 10% for rev-vdW-DF2, 12% for ωB97M-V, 15% for RPBE-D3 and 17% for HSE06-D3. In 70 random cases, two searches that were at least as thorough as this one differed by over 0.05 eV in five (by up to 1.2 eV, or about 50%), and in a sixth only one of them found a minimum with the molecule whole. So a lower structure is missed in a few per cent or more. In 25 cases, 1.3 to 2 times the area moved the energy by 0.02 eV on average (1%), and 0.19 at most. In 27 cases on nine crystalline faces, a slab half as thick again moved it by 0.01 eV on average (1%) and 0.08 at most, but on rutile TiO₂(110) the thickness moved it by up to 0.3 eV (12%).", "adsorption_energy_eV": {"r²SCAN+rVV10": -0.44, "rev-vdW-DF2": -0.42, "RPBE-D3": -0.41}, "agreement": "The 3 functionals agree on the sign. They span 0.03 eV, or 7% of r²SCAN+rVV10's value.", "in_r²SCAN+rVV10": {"geometry": {"about": "A bond here is a distance within 0.4 Å of the sum of two covalent radii, or 0.3 Å with H.", "binding": "No atom of it is within bonding distance of the surface, and it has no ordinary hydrogen bond.", "pair_that_comes_nearest_to_a_bond_ang": {"adsorbate C to surface C": 3.29}, "height_of_its_lowest_N_over_the_outermost_C_ang": 3.23, "largest_move_in_the_slab_but_for_H_ang": {"C": 0.04}, "shortest_distance_to_its_periodic_images_ang": 7.98}, "parts_of_the_energy_eV": {"straining_the_slab": 0.0, "straining_the_adsorbate": 0.0, "joining_the_two_in_those_shapes": -0.44}, "rVV10's_term_within_the_whole_eV": -0.28, "bader_charges_e": {"net_on_the_adsorbate's_atoms": 0.01}, "dipole_of_the_free_adsorbate_debye": 2.27, "work_function_clean_and_covered_eV": [4.27, 4.27], "structure": {"about": "In Å, from the slab's nearest atom, with z along the outward normal.", "cell_ang": [[12.274, 0.0, 0.0], [-6.137, 10.629, 0.0], [0.0, 0.0, 21.0]], "adsorbate": ["C -1.23 -2.32 3.37", "C -2.39 -1.56 3.35", "C -2.27 -0.17 3.30", "N -1.10 0.47 3.26", "C 0.01 -0.28 3.28", "C 0.00 -1.67 3.33", "H -1.28 -3.40 3.40", "H -3.37 -2.02 3.38", "H -3.16 0.45 3.28", "H 0.95 0.26 3.24", "H 0.93 -2.22 3.33"], "nearest_atoms_of_the_slab": ["C 0.00 0.00 0.00", "C -2.45 0.00 0.01", "C 1.23 -2.12 0.01", "C -3.68 -2.12 0.02", "C -1.23 -2.12 0.00", "C 1.23 -0.71 0.01", "C -2.45 1.42 0.02", "C -1.23 -0.71 -0.01", "C -3.68 -0.71 0.02", "C 0.00 -2.83 0.01", "C 0.00 1.42 0.02", "C 2.46 0.00 0.03", "C -2.45 -2.83 0.01", "C -1.23 2.12 0.03", "C -2.45 -4.25 0.03", "C -3.68 2.13 0.04", "C 2.46 -2.83 0.03", "C 0.00 -4.25 0.03", "C -1.23 -4.96 0.04", "C -4.91 0.00 0.04", "C 1.23 2.12 0.03", "C 2.46 1.42 0.04", "C -4.91 -2.83 0.04", "C -4.91 1.42 0.04"]}}, "orbital_levels_from_the_vacuum_eV": {"about": "An empty level within 1.2 eV of the vacuum is left out.", "r²SCAN+rVV10": {"free_adsorbate": {"highest_filled": -6.22, "lowest_empty": -1.66}}}, "runs_below": "They are those on the slab with its adsorbate, and any that ran out of memory. The references' had like inputs, and are left out with their warnings. The first steps were stopped after six on purpose, which the DFT code can call a failure.", "run_times": ["relaxations with a learned potential, and not DFT (61 atoms): 13 s on one shared H100.", "search for poses with the learned potential PET-MAD-S 1.6.0 and D3 (61 atoms): 1,131 s on 16 vCPUs (AMD EPYC).", "r²SCAN+rVV10 first steps from several poses in the DFT code, 2 runs (61 atoms): 430 to 490 s each on 8 vCPUs (AMD EPYC).", "r²SCAN+rVV10 relaxation, 4 runs (61 atoms): 54 to 539 s each on 8 vCPUs (AMD EPYC, Intel Xeon).", "r²SCAN+rVV10 single point, 3 runs (61 atoms): 40 to 114 s each on 8 vCPUs (AMD EPYC).", "rev-vdW-DF2 and RPBE single points (61 atoms): 56 s on 8 vCPUs (AMD EPYC)."]}